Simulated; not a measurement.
{"formula": "MoN2F4", "space_group": "P-1", "property": "infrared spectrum", "method": {"name": "r²SCAN+U+rVV10 (U = 2.7 eV on Mo), from the harmonic vibrations at Γ and the Born charges, with those charges from Berry phases, and with the electronic permittivity in HSE06", "program": "dft", "known_error": "In our tests of r²SCAN on 200 measured infrared and Raman lines of 41 crystals, half of the frequencies were within 1.6% and nine in ten within 7%, soft ones worst, but no intensity was compared with a measurement; none of those tests was on a magnet."}, "notes": ["In our tests HSE06's electronic permittivity was 5% below the measured one in MnO, and 7 to 25% below PBEsol+U's in four oxides.", "By symmetry, the optical modes are 9Ag, seen in Raman spectra alone; and 9Au, seen in infrared spectra alone.", "Only a few kinds of bond are examined in naming a mode's motion, so it may also stretch others.", "The lines are at their harmonic, transverse frequencies. Stability away from Γ wasn't calculated. Intensities are areas, averaged over directions and for a mole of the formula as it's written. A relative one has the largest as 100, and is null where symmetry forbids the line. Only the main shares of the kinetic energy are given.", "The remaining notes are on the crystal's structure and ground state.", "r²SCAN+U+rVV10 can choose the wrong magnetic order, or give one to a crystal that really has none."], "caution": "Some of these results are doubtful; see the notes after them.", "values": {"infrared_active_lines": 9, "strongest_line_cm-1": 390, "its_intensity_km_per_mol": 610, "total_intensity_km_per_mol": 1492, "highest_polar_longitudinal_frequency_cm-1": 738, "lines": [{"frequency_cm-1": 29, "symmetry": "Au", "relative_intensity": 0, "raman_active": false, "kinetic_energy": "N 83%", "motion": "shifts N₂ groups"}, {"frequency_cm-1": 39, "symmetry": "Au", "relative_intensity": 10, "raman_active": false, "kinetic_energy": "N 47%, F 32%, Mo 21%"}, {"frequency_cm-1": 54, "symmetry": "Ag", "relative_intensity": null, "raman_active": true, "kinetic_energy": "N 100%", "motion": "turns N₂ groups"}, {"frequency_cm-1": 65, "symmetry": "Au", "relative_intensity": 8, "raman_active": false, "kinetic_energy": "N 55%, F 37%", "motion": "shifts N₂ groups"}, {"frequency_cm-1": 94, "symmetry": "Ag", "relative_intensity": null, "raman_active": true, "kinetic_energy": "N 88%", "motion": "turns N₂ groups"}, {"frequency_cm-1": 108, "symmetry": "Ag", "relative_intensity": null, "raman_active": true, "kinetic_energy": "F 92%"}, {"frequency_cm-1": 109, "symmetry": "Au", "relative_intensity": 4, "raman_active": false, "kinetic_energy": "N 72%, F 22%", "motion": "shifts N₂ groups"}, {"frequency_cm-1": 152, "symmetry": "Ag", "relative_intensity": null, "raman_active": true, "kinetic_energy": "F 96%"}, {"frequency_cm-1": 203, "symmetry": "Au", "relative_intensity": 8, "raman_active": false, "kinetic_energy": "F 84%, Mo 15%"}, {"frequency_cm-1": 267, "symmetry": "Ag", "relative_intensity": null, "raman_active": true, "kinetic_energy": "F 100%"}, {"frequency_cm-1": 272, "symmetry": "Au", "relative_intensity": 2, "raman_active": false, "kinetic_energy": "F 86%"}, {"frequency_cm-1": 390, "symmetry": "Au", "relative_intensity": 100, "raman_active": false, "kinetic_energy": "F 77%, Mo 23%", "motion": "stretches Mo–F"}, {"frequency_cm-1": 420, "symmetry": "Ag", "relative_intensity": null, "raman_active": true, "kinetic_energy": "F 100%", "motion": "stretches Mo–F"}, {"frequency_cm-1": 485, "symmetry": "Ag", "relative_intensity": null, "raman_active": true, "kinetic_energy": "F 100%", "motion": "stretches Mo–F"}, {"frequency_cm-1": 499, "symmetry": "Au", "relative_intensity": 33, "raman_active": false, "kinetic_energy": "F 73%, Mo 27%", "motion": "stretches Mo–F"}, {"frequency_cm-1": 647, "symmetry": "Ag", "relative_intensity": null, "raman_active": true, "kinetic_energy": "F 100%", "motion": "stretches Mo–F"}, {"frequency_cm-1": 667, "symmetry": "Au", "relative_intensity": 78, "raman_active": false, "kinetic_energy": "F 70%, Mo 30%", "motion": "stretches Mo–F"}, {"frequency_cm-1": 2413, "symmetry": "Ag", "relative_intensity": null, "raman_active": true, "kinetic_energy": "N 100%", "motion": "stretches N–N"}]}, "structure": {"cell": {"a": 3.276, "b": 4.461, "c": 8.276, "alpha": 114.96, "beta": 91.38, "gamma": 91.27}, "sites": [["Mo", "1a", 0, 0, 0], ["N", "2i", 0.5389, 0.1103, 0.4897], ["F", "2i", -0.0034, 0.7877, 0.1535], ["F", "2i", 0.4999, 0.7358, 0.8681]], "relaxed_in": "r²SCAN+U+rVV10 (U = 2.7 eV on Mo)", "starting_structure": "a calculated one from the Alexandria database"}, "ground_state": {"method": "r²SCAN+U+rVV10", "program": "dft", "energy_above_hull_meV_per_atom": 70, "magnetic_order": "antiferromagnetic"}, "notes_on_the_results": {"notes": ["The Born charges, as means over directions and each element's atoms, are 4.08 for Mo, 0.00 for N and −1.02 for F. A line's dipole needn't follow from the mean Born charges, since their principal values run from 2.25 to 5.54 for Mo and from −2.15 to −0.39 for F.", "The polar mode at 39 cm⁻¹ is so soft that a small error in the forces would move it far.", "The lowest vibration at Γ, at 29 cm⁻¹, is too near zero to tell whether the crystal would distort.", "The remaining notes are on the crystal's structure and ground state.", "A U works against bonds between atoms of Mo or W, and favours moments in their place. In this crystal, atoms of Mo or W have moments, and their polyhedra share edges or faces. Not all such neighbours really bond. But if these do, their moments, their couplings and the gap may be false, and a form with shorter bonds may be more stable.", "The gap in r²SCAN+U+rVV10 may be too narrow, but a U on Mo or W can also open a gap in a crystal that is really a metal."]}, "run_times": {"this_property": ["r²SCAN+U+rVV10 finite-difference Γ-point phonons with their ground state (28 atoms, 40 k-points, spin-polarised): 15 min on 16 vCPUs (AMD EPYC).", "r²SCAN+U+rVV10 single point with Berry-phase polarisation, 43 runs (28 atoms, 72 k-points, spin-polarised): 21 to 63 s each on 16 vCPUs (AMD EPYC), summing to 35 min.", "HSE06 single point (28 atoms, 12 k-points, spin-polarised): 7.2 min on 16 vCPUs (AMD EPYC).", "HSE06 DFPT permittivity and Born charges with their ground state (28 atoms, 12 k-points, further k-points of its own for the field's response, spin-polarised): 4.8 min on 32 vCPUs (AMD EPYC).", "Together these used 18 vCPU-hours."]}}